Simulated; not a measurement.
{"material": "amorphous SiO₂/largely crystalline HfO₂ with an oxide layer of 75% Nb and 25% Mg", "family": "dipole layers between amorphous silica and largely crystalline hafnia", "design": {"dopant": "Mg", "codopant": "Nb", "share": 75}, "added_cations_1e14_per_cm2": {"Mg": 1.81, "Nb": 5.44}, "method": "Learned potentials made this structure. NEP89 quenched the two films, and PET-MAD relaxed them, and then, with every mass set to 25 u, melted the middle of the stack at 5000 K, held it at 3200 K for 4.5 ps, cooled it to 1400 K in 9 ps and then to 100 K, and relaxed it. r²SCAN at 500 eV (PAW, Γ point, dipole correction) then relaxed it for up to 12 steps, towards 0.12 eV/Å. Atoms tagged 0 stayed where the potentials put them, and those tagged 2 moved as one body. The undoped stacks' and crystalline oxides' values were calculated beforehand in the DFT code, with the same PAW files. A threshold shift is the vacuum step of a blank, which is the same stack with a layer of HfO₂, less this stack's.", "check_against_measurements": "This method missed its check: for six elements, differences between mean shifts were 0.32 V off, where 0.25 was allowed and predicting no change gives 0.44. That supports a large change's direction, and not its size. The other quantities are unchecked. No measured shift was compared for Nb.", "limits": "There is no silicon channel, gate metal or fixed charge, and the layer was put at the interface by hand. The potentials have no explicit long-range electrostatics. PET-MAD's energies favour large dipoles more than r²SCAN's do, so it probably exaggerates differences between layers. The slab's free faces can set its gap. The melt's height is fixed by an assumed volume for each oxide, which the added thickness mostly repeats.", "note": "This is one small glass. Its step scatters from glass to glass by 0.6 to 1.2 V, depending on the layer, so only the mean of many is a prediction. A state's shares are as the DFT code divides it among the atoms, and another division would give other shares.", "zero_of_the_shifts": "The blank only adds HfO₂ to HfO₂, which should shift nothing, yet its vacuum step lies 0.26 ± 0.05 V from that of the stack with no layer, for an unknown cause. So the zero of these shifts is unsure by about that much, and those from the blank were mostly more negative than the measured ones. This layer's mean shift is negative from the blank and positive from the stack with no layer, so the calculation doesn't show which way it moves a threshold.", "threshold_shift_of_all_cells_V": {"mean": -0.23, "standard_error": 0.07, "cells": 128, "mean_from_the_stack_with_no_layer": 0.035}, "r2SCAN": {"vacuum_step_hafnia_less_silica_eV": -1.262, "slab_gap_eV": 3.131, "highest_filled_state_shares": {"O": 0.92, "Si": 0.01, "Hf": 0.04, "Mg": 0.01, "Nb": 0.02}, "lowest_empty_state_shares": {"O": 0.32, "Si": 0.0, "Hf": 0.07, "Mg": 0.0, "Nb": 0.61}, "threshold_shift_V": -0.103, "largest_force_left_eV_per_angstrom": 0.088, "dopants": {"Mg": {"effective_coordination_number": 4.4, "oxygen_bond_angstrom": 1.998, "share_of_its_oxygens_on_Si": 0.11, "share_of_its_oxygens_on_Hf": 0.56}, "Nb": {"effective_coordination_number": 4.67, "oxygen_bond_angstrom": 1.926, "share_of_its_oxygens_on_Si": 0.25, "share_of_its_oxygens_on_Hf": 0.64}}, "Si_O_Si_bridges": 41, "oxygens_on_one_Si": 14, "O_O_bonds": 0}, "structure_from_the_learned_potentials": {"cell_angstrom": [10.5, 10.5, 29.0], "elements": "O O O O O Si Si O Si Si Si Si O O O O O O Si O O O Si O Si Si O Si Si O O O O O O Si O O O O Si O O O O Si Si Si O O O Si Si Si O O O O O O O Si O O O Si O O Si Si O O Hf O O O Hf Hf O O O O Hf O O Hf O O Hf O Hf O O O Hf O O O O O Hf Hf O O O O O O O Hf O O O O O O O Hf Hf Hf Hf O O O O O Hf O O Hf Hf O O Hf Hf O O Hf Hf O Hf Hf O O O O O Mg O Nb Nb O O Mg Nb O O O Nb O Nb Nb O O O O O O O", "tags": "0001110111010010110000111011001110100011000101001010110000100111100011111221121121211121112222111222211222222112111211222111222222121121121112211111111111111111111111111", "positions_angstrom": [[0.65, 7.372, 8.486], [7.923, 1.244, 8.715], [8.606, 9.774, 5.702], [2.157, 5.912, 13.75], [3.443, 9.421, 9.936], [7.335, 7.321, 9.783], [7.054, 9.508, 6.144], [7.17, 6.141, 10.862], [8.268, 2.799, 9.03], [2.842, 6.831, 12.625], [3.577, 5.791, 7.077], [2.065, 0.355, 16.91], [9.646, 9.429, 8.009], [1.666, 3.479, 5.15], [0.708, 9.319, 10.241], [0.365, 2.667, 7.248], [3.51, 6.9, 16.244], [0.878, 4.948, 10.084], [6.63, 6.561, 6.88], [2.725, 1.775, 6.771], [2.504, 6.864, 6.478], [7.392, 6.573, 8.324], [2.272, 2.456, 11.699], [2.358, 0.914, 11.151], [7.586, 4.619, 11.22], [6.426, 0.661, 8.452], [5.598, 0.387, 9.798], [10.387, 3.855, 10.756], [10.016, 9.482, 6.441], [9.395, 3.806, 5.377], [9.736, 2.87, 9.652], [8.852, 8.051, 10.08], [6.045, 8.3, 9.968], [0.58, 0.2, 6.258], [2.702, 2.471, 13.271], [1.262, 1.297, 7.261], [8.175, 3.65, 7.69], [7.003, 2.709, 5.451], [7.246, 3.544, 10.047], [3.019, 6.125, 11.155], [0.353, 3.848, 6.101], [1.536, 0.612, 8.69], [5.041, 6.431, 7.168], [5.14, 9.587, 12.06], [3.737, 4.37, 6.331], [4.677, 8.938, 13.495], [5.783, 1.675, 5.76], [3.136, 2.977, 5.766], [0.716, 2.871, 11.69], [4.432, 2.27, 5.033], [7.837, 2.161, 15.274], [7.929, 3.869, 6.104], [2.507, 5.019, 10.072], [2.04, 10.302, 10.018], [6.676, 9.743, 7.717], [6.801, 7.912, 5.975], [5.627, 1.62, 7.394], [6.175, 0.134, 5.318], [4.302, 7.385, 13.171], [0.434, 5.36, 6.718], [0.163, 8.031, 6.025], [10.224, 8.514, 9.215], [0.13, 10.066, 13.117], [6.766, 4.095, 12.477], [3.422, 9.806, 14.004], [0.928, 6.899, 6.931], [2.892, 5.455, 8.508], [7.207, 5.324, 5.993], [5.023, 9.509, 10.456], [8.376, 4.611, 18.669], [2.999, 3.536, 10.654], [2.463, 4.243, 15.808], [6.946, 0.438, 14.326], [1.576, 0.067, 21.954], [10.321, 8.172, 23.964], [5.199, 6.762, 18.208], [8.591, 0.111, 19.823], [3.324, 1.484, 22.438], [3.244, 1.216, 20.087], [10.34, 1.274, 20.286], [6.825, 0.114, 23.909], [5.374, 1.748, 18.402], [10.322, 6.732, 22.441], [8.511, 3.607, 17.375], [8.767, 7.373, 13.567], [8.621, 7.442, 19.756], [5.072, 7.847, 22.151], [1.7, 6.488, 18.037], [1.358, 10.158, 19.933], [6.534, 6.79, 15.994], [5.073, 9.32, 23.539], [8.584, 5.318, 21.955], [3.323, 0.114, 23.91], [8.57, 7.844, 22.153], [1.634, 6.169, 15.658], [5.083, 9.314, 18.216], [10.112, 5.768, 15.779], [6.819, 8.173, 23.967], [5.073, 2.598, 22.147], [6.824, 5.363, 23.91], [5.073, 4.07, 23.538], [1.41, 5.438, 19.706], [7.746, 9.008, 18.791], [10.326, 5.363, 23.914], [3.323, 5.365, 23.912], [3.324, 8.174, 23.965], [8.584, 0.067, 21.955], [1.575, 5.317, 21.955], [10.325, 0.112, 23.912], [6.611, 8.668, 16.933], [1.708, 3.488, 18.942], [8.573, 2.596, 22.152], [3.275, 6.392, 20.134], [10.408, 6.614, 20.346], [6.825, 6.755, 20.387], [1.572, 7.845, 22.154], [9.798, 4.2, 19.408], [3.389, 7.799, 18.256], [3.322, 6.735, 22.44], [6.821, 6.734, 22.441], [1.573, 9.32, 23.54], [6.024, 3.508, 16.409], [8.507, 6.178, 18.268], [7.893, 10.348, 12.848], [5.078, 0.071, 21.954], [10.325, 2.923, 23.962], [8.574, 9.318, 23.54], [6.821, 2.924, 23.963], [1.576, 2.595, 22.15], [1.576, 4.069, 23.539], [10.374, 2.487, 18.389], [3.325, 2.923, 23.964], [10.097, 9.15, 19.937], [5.25, 5.37, 19.767], [6.822, 1.486, 22.439], [4.981, 4.762, 14.476], [8.549, 1.384, 18.294], [8.576, 4.069, 23.539], [4.929, 0.106, 19.712], [6.767, 0.767, 20.354], [4.965, 5.545, 16.33], [10.324, 1.482, 22.438], [5.074, 5.32, 21.953], [4.036, 3.728, 20.241], [6.781, 0.249, 16.522], [1.916, 8.164, 12.51], [0.952, 0.593, 18.14], [9.142, 8.998, 12.476], [3.061, 9.129, 19.846], [8.524, 6.709, 15.207], [1.716, 2.745, 14.958], [0.292, 3.394, 14.172], [4.295, 4.452, 17.951], [9.378, 3.713, 15.524], [3.585, 2.865, 18.685], [1.006, 8.071, 15.174], [5.841, 9.167, 14.647], [7.875, 4.836, 14.804], [1.52, 9.38, 13.991], [3.023, 1.652, 17.146], [6.991, 2.079, 17.157], [6.394, 3.614, 14.254], [1.529, 0.598, 15.38], [0.347, 2.699, 16.551], [2.556, 9.366, 17.21], [5.718, 1.89, 13.824], [9.182, 4.616, 11.515], [6.921, 4.268, 19.29], [8.441, 8.366, 16.177]]}, "structure_after_r2SCAN": {"cell_angstrom": [10.5, 10.5, 29.0], "elements": "O O O O O Si Si O Si Si Si Si O O O O O O Si O O O Si O Si Si O Si Si O O O O O O Si O O O O Si O O O O Si Si Si O O O Si Si Si O O O O O O O Si O O O Si O O Si Si O O Hf O O O Hf Hf O O O O Hf O O Hf O O Hf O Hf O O O Hf O O O O O Hf Hf O O O O O O O Hf O O O O O O O Hf Hf Hf Hf O O O O O Hf O O Hf Hf O O Hf Hf O O Hf Hf O Hf Hf O O O O O Mg O Nb Nb O O Mg Nb O O O Nb O Nb Nb O O O O O O O", "tags": "0001110111010010110000111011001110100011000101001010110000100111100011111221121121211121112222111222211222222112111211222111222222121121121112211111111111111111111111111", "positions_angstrom": [[0.65, 7.372, 8.486], [7.923, 1.244, 8.715], [8.606, 9.774, 5.702], [2.055, 5.877, 13.639], [3.456, 9.395, 9.839], [7.341, 7.334, 9.769], [7.054, 9.508, 6.144], [7.204, 6.156, 10.843], [8.27, 2.794, 9.016], [2.824, 6.773, 12.555], [3.577, 5.791, 7.077], [1.768, 0.279, 16.732], [9.646, 9.429, 8.009], [1.666, 3.479, 5.15], [0.738, 9.301, 10.205], [0.365, 2.667, 7.248], [3.326, 6.904, 16.103], [0.891, 4.92, 10.095], [6.63, 6.561, 6.88], [2.725, 1.775, 6.771], [2.504, 6.864, 6.478], [7.392, 6.573, 8.324], [2.272, 2.397, 11.652], [2.399, 0.848, 11.142], [7.589, 4.625, 11.17], [6.426, 0.661, 8.452], [5.602, 0.389, 9.801], [10.389, 3.818, 10.734], [10.016, 9.482, 6.441], [9.395, 3.806, 5.377], [9.742, 2.868, 9.609], [8.85, 8.074, 10.074], [6.058, 8.31, 9.975], [0.58, 0.2, 6.258], [2.647, 2.423, 13.232], [1.262, 1.297, 7.261], [8.175, 3.65, 7.69], [7.003, 2.709, 5.451], [7.243, 3.555, 10.003], [3.075, 6.06, 11.11], [0.353, 3.848, 6.101], [1.536, 0.612, 8.69], [5.041, 6.431, 7.168], [5.027, 9.581, 12.028], [3.737, 4.37, 6.331], [4.564, 8.892, 13.44], [5.783, 1.675, 5.76], [3.136, 2.977, 5.766], [0.71, 2.776, 11.609], [4.432, 2.27, 5.033], [7.656, 2.172, 15.05], [7.929, 3.869, 6.104], [2.52, 4.969, 10.048], [2.058, 10.271, 9.983], [6.676, 9.743, 7.717], [6.801, 7.912, 5.975], [5.627, 1.62, 7.394], [6.175, 0.134, 5.318], [4.267, 7.326, 13.133], [0.434, 5.36, 6.718], [0.163, 8.031, 6.025], [10.232, 8.516, 9.208], [0.035, 9.976, 12.868], [6.672, 4.118, 12.359], [3.314, 9.717, 14.009], [0.928, 6.899, 6.931], [2.892, 5.455, 8.508], [7.207, 5.324, 5.993], [5.005, 9.506, 10.418], [8.177, 4.535, 18.43], [3.0, 3.473, 10.608], [2.314, 4.217, 15.705], [6.773, 0.485, 14.124], [1.37, -0.105, 21.691], [10.114, 8.0, 23.701], [4.979, 6.614, 18.069], [8.408, 0.006, 19.575], [3.117, 1.311, 22.175], [3.007, 1.068, 19.779], [10.15, 1.156, 20.042], [6.618, -0.059, 23.646], [5.143, 1.67, 18.164], [10.115, 6.56, 22.178], [8.346, 3.543, 17.14], [8.602, 7.344, 13.417], [8.42, 7.356, 19.506], [4.865, 7.674, 21.888], [1.501, 6.388, 17.832], [1.217, 10.032, 19.597], [6.329, 6.784, 15.813], [4.866, 9.148, 23.276], [8.377, 5.146, 21.692], [3.116, -0.058, 23.647], [8.363, 7.672, 21.89], [1.449, 6.139, 15.525], [4.864, 9.193, 17.941], [9.943, 5.724, 15.612], [6.612, 8.0, 23.704], [4.866, 2.426, 21.884], [6.618, 5.19, 23.647], [4.866, 3.897, 23.275], [1.179, 5.305, 19.475], [7.53, 8.922, 18.574], [10.119, 5.191, 23.651], [3.116, 5.192, 23.649], [3.117, 8.002, 23.702], [8.377, -0.106, 21.692], [1.368, 5.144, 21.692], [10.118, -0.06, 23.649], [6.436, 8.675, 16.651], [1.481, 3.391, 18.692], [8.366, 2.423, 21.889], [3.061, 6.255, 19.912], [10.195, 6.503, 20.089], [6.643, 6.578, 20.132], [1.366, 7.673, 21.891], [9.585, 4.141, 19.194], [3.22, 7.668, 18.157], [3.115, 6.562, 22.176], [6.614, 6.561, 22.178], [1.366, 9.147, 23.277], [5.847, 3.5, 16.22], [8.278, 6.095, 18.011], [7.781, 10.377, 12.703], [4.871, -0.102, 21.691], [10.118, 2.75, 23.699], [8.367, 9.146, 23.277], [6.614, 2.752, 23.7], [1.369, 2.423, 21.887], [1.369, 3.896, 23.276], [10.143, 2.422, 18.164], [3.118, 2.751, 23.701], [9.932, 9.046, 19.64], [5.054, 5.201, 19.546], [6.615, 1.313, 22.176], [4.787, 4.757, 14.299], [8.311, 1.342, 18.102], [8.37, 3.896, 23.276], [4.713, -0.038, 19.471], [6.557, 0.636, 20.091], [4.762, 5.528, 16.149], [10.118, 1.31, 22.175], [4.867, 5.147, 21.69], [3.794, 3.571, 20.026], [6.602, 0.274, 16.317], [1.923, 8.115, 12.379], [0.627, 0.577, 17.891], [8.974, 8.971, 12.339], [2.973, 8.993, 19.759], [8.357, 6.674, 15.052], [1.568, 2.722, 14.854], [0.213, 3.439, 14.0], [4.106, 4.332, 17.736], [9.208, 3.67, 15.285], [3.365, 2.762, 18.441], [0.851, 8.034, 15.008], [5.762, 9.15, 14.54], [7.691, 4.829, 14.663], [1.392, 9.319, 13.814], [2.768, 1.557, 16.894], [6.775, 2.068, 17.003], [6.206, 3.61, 14.09], [1.294, 0.463, 15.19], [0.134, 2.618, 16.321], [2.177, 9.34, 17.342], [5.531, 1.907, 13.589], [9.178, 4.568, 11.502], [6.721, 4.094, 18.998], [8.289, 8.34, 16.01]]}, "run_times": ["melt and quench of 2 cells with the learned potential PET-MAD, 64 runs (169 atoms): 3,470 to 7,090 s each on 4 vCPUs (AMD EPYC, Intel Xeon).", "r²SCAN relaxation, 128 runs (169 atoms): 114 to 1,054 s each on 16 vCPUs (AMD EPYC, Intel Xeon).", "HSE06 single point, 4 runs (169 atoms): 475 to 845 s each on 16 vCPUs (AMD EPYC, Intel Xeon)."]}